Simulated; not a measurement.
{"series": "Reduction of Pt(IV) with n × chloride, at a net charge of −1, to Pt(II), with a proton for each electron", "what_changes": "the number of ligands, n", "about": "These values are gathered from the members' own records, and the series may have further members that aren't given here. A pair of members is compared in the methods that have both. The methods disagree on it if two put it in opposite orders, each by more than any stated margin, and it's otherwise too close to tell if one is within that margin. Signs are counted likewise. A percentage is null where the mean size is within the margin. Agreement between methods doesn't show that they're right.", "quantities": [{"quantity": "standard potential against the hydrogen electrode, in V, with 12 outer waters", "methods_and_checks": ["Single points in def2-TZVPD and SMD water, with any CCSD(T) in a local approximation (DLPNO) and near its basis limit, on B3LYP-D4's structures and vibrations of the lowest forms that a learned potential proposed, at 25 °C. Any CCSD(T) has ωB97M-V's outer waters. All methods share their arrangements, which scatter by about 6 kJ/mol a solute, so small differences between members may be chance. Against 76 potentials that were measured, or follow from measured constants, ωB97M-V's values with 12 outer waters were 0.20 V off on average (34% of their mean size), with a mean error of +0.12. The other methods' average misses were: PBE0-D3(BJ) 0.19, r²SCAN-D4 0.31, CCSD(T) 0.08 (on 12). Between like-charged cases that differ only in the ion or the ligand, the 104 changes were off by 35% of their measured mean size, and 96% of the 83 of 0.2 V or more had the right sign. Within one oxidation state, the 46 changes were off by 14% of their measured mean size, and 100% of the 35 of 0.2 V or more had the right sign. The check of ωB97M-V, whose marks were 0.3 V, 50% and 85%, was passed."], "members": [{"member": "n = 1", "note": "[PtCl(OH)₄(H₂O)]⁻ + 2 H⁺ + 2 e⁻ ⇌ [PtCl(OH)₂(H₂O)]⁻ + 2 H₂O.", "ωB97M-V": 0.98, "PBE0-D3(BJ)": 0.99, "r²SCAN-D4": 0.7, "CCSD(T)": 0.96}, {"member": "n = 2", "note": "[PtCl₂(OH)₃(H₂O)]⁻ + 2 H⁺ + 2 e⁻ ⇌ [PtCl₂(OH)(H₂O)]⁻ + 2 H₂O.", "ωB97M-V": 1.05, "PBE0-D3(BJ)": 1.09, "r²SCAN-D4": 0.77, "CCSD(T)": 1.02}, {"member": "n = 3", "note": "[PtCl₃(OH)₂(H₂O)]⁻ + 2 H⁺ + 2 e⁻ ⇌ [PtCl₃(H₂O)]⁻ + 2 H₂O. Its record lists a doubt.", "ωB97M-V": 1.2, "PBE0-D3(BJ)": 1.18, "r²SCAN-D4": 0.92, "CCSD(T)": 1.15}], "agreement": {"margin": 0.05, "all methods": {"on_each_member's_sign": {"agree": 3, "disagree": 0}, "on_each_pair's_order": {"agree": 3, "disagree": 0}}, "PBE0-D3(BJ) against ωB97M-V": {"on_each_member's_sign": {"agree": 3, "disagree": 0}, "on_each_pair's_order": {"agree": 3, "disagree": 0}, "mean_difference": 0.01, "mean_absolute_difference_as_percent_of_the_mean_size": 2.2, "mean_absolute_difference_in_changes_between_members_as_percent_of_their_mean_size": 27.3}, "r²SCAN-D4 against ωB97M-V": {"on_each_member's_sign": {"agree": 3, "disagree": 0}, "on_each_pair's_order": {"agree": 3, "disagree": 0}, "mean_difference": -0.28, "mean_absolute_difference_as_percent_of_the_mean_size": 26.0, "mean_absolute_difference_in_changes_between_members_as_percent_of_their_mean_size": 0.0}, "CCSD(T) against ωB97M-V": {"on_each_member's_sign": {"agree": 3, "disagree": 0}, "on_each_pair's_order": {"agree": 3, "disagree": 0}, "mean_difference": -0.0333, "mean_absolute_difference_as_percent_of_the_mean_size": 3.1, "mean_absolute_difference_in_changes_between_members_as_percent_of_their_mean_size": 13.6}}}, {"quantity": "standard potential against the hydrogen electrode, in V, with no outer waters", "methods_and_checks": ["Single points in def2-TZVPD and SMD water, with any CCSD(T) in a local approximation (DLPNO) and near its basis limit, on B3LYP-D4's structures and vibrations of the lowest forms that a learned potential proposed, at 25 °C. Each species' form was chosen by ωB97M-V, allowing for outer waters, and so needn't be its lowest without them, or in another method. Against 76 potentials that were measured, or follow from measured constants, ωB97M-V's values with no outer waters were 0.47 V off on average (83% of their mean size), with a mean error of +0.43. The other methods' average misses were: PBE0-D3(BJ) 0.36, r²SCAN-D4 0.27, LC-ωPBE-D3(BJ) 0.44, CCSD(T) 0.29 (on 12). Between like-charged cases that differ only in the ion or the ligand, the 104 changes were off by 29% of their measured mean size, and 99% of the 83 of 0.2 V or more had the right sign. Within one oxidation state, the 46 changes were off by 18% of their measured mean size, and 100% of the 35 of 0.2 V or more had the right sign. The check of ωB97M-V, whose marks were 0.3 V, 50% and 85%, was missed."], "members": [{"member": "n = 1", "note": "[PtCl(OH)₄(H₂O)]⁻ + 2 H⁺ + 2 e⁻ ⇌ [PtCl(OH)₂(H₂O)]⁻ + 2 H₂O.", "ωB97M-V": 1.07, "PBE0-D3(BJ)": 1.02, "r²SCAN-D4": 0.76, "LC-ωPBE-D3(BJ)": 1.05, "CCSD(T)": 1.04}, {"member": "n = 2", "note": "[PtCl₂(OH)₃(H₂O)]⁻ + 2 H⁺ + 2 e⁻ ⇌ [PtCl₂(OH)(H₂O)]⁻ + 2 H₂O.", "ωB97M-V": 1.18, "PBE0-D3(BJ)": 1.13, "r²SCAN-D4": 0.86, "LC-ωPBE-D3(BJ)": 1.17, "CCSD(T)": 1.15}, {"member": "n = 3", "note": "[PtCl₃(OH)₂(H₂O)]⁻ + 2 H⁺ + 2 e⁻ ⇌ [PtCl₃(H₂O)]⁻ + 2 H₂O. Its record lists a doubt.", "ωB97M-V": 1.27, "PBE0-D3(BJ)": 1.21, "r²SCAN-D4": 0.93, "LC-ωPBE-D3(BJ)": 1.27, "CCSD(T)": 1.22}], "agreement": {"margin": 0.05, "all methods": {"on_each_member's_sign": {"agree": 3, "disagree": 0}, "on_each_pair's_order": {"agree": 3, "disagree": 0}}, "PBE0-D3(BJ) against ωB97M-V": {"on_each_member's_sign": {"agree": 3, "disagree": 0}, "on_each_pair's_order": {"agree": 3, "disagree": 0}, "mean_difference": -0.0533, "mean_absolute_difference_as_percent_of_the_mean_size": 4.5, "mean_absolute_difference_in_changes_between_members_as_percent_of_their_mean_size": 5.0}, "r²SCAN-D4 against ωB97M-V": {"on_each_member's_sign": {"agree": 3, "disagree": 0}, "on_each_pair's_order": {"agree": 3, "disagree": 0}, "mean_difference": -0.323, "mean_absolute_difference_as_percent_of_the_mean_size": 27.6, "mean_absolute_difference_in_changes_between_members_as_percent_of_their_mean_size": 15.0}, "LC-ωPBE-D3(BJ) against ωB97M-V": {"on_each_member's_sign": {"agree": 3, "disagree": 0}, "on_each_pair's_order": {"agree": 3, "disagree": 0}, "mean_difference": -0.01, "mean_absolute_difference_as_percent_of_the_mean_size": 0.9, "mean_absolute_difference_in_changes_between_members_as_percent_of_their_mean_size": 10.0}, "CCSD(T) against ωB97M-V": {"on_each_member's_sign": {"agree": 3, "disagree": 0}, "on_each_pair's_order": {"agree": 3, "disagree": 0}, "mean_difference": -0.0367, "mean_absolute_difference_as_percent_of_the_mean_size": 3.1, "mean_absolute_difference_in_changes_between_members_as_percent_of_their_mean_size": 10.0}}}]}